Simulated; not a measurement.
{"formula": "BiCuOSe", "space_group": "P4/nmm", "property": "the elastic constants, and the bulk, shear and Young's moduli, in HSE06+D3", "method": {"name": "small strains in HSE06, starting from the crystal as relaxed in HSE06+D3", "program": "dft", "run_in": "HSE06+D3", "as_run": ["The DFT code strained the relaxed crystal in HSE06+D3. Its stresses are corrected for a coarse k-mesh by runs of r²SCAN+rVV10."], "in_general": "The crystal is relaxed in HSE06, with D3 dispersion if its ground state is in HSE06+D3 or has layers, chains or molecules, and strained slightly along each independent direction, in its magnetic order. Each cell's atoms are relaxed on a coarse k-mesh, and r²SCAN's change of stress on a fine one corrects for that, except in magnetic, correlated or nearly gapless insulators. The moduli are Hill's means at 0 K. The DFT code relaxes the crystal and each strained cell's atoms, and gives the stresses. Our own scripts combine them and fit the constants."}, "notes": ["The DFT code strained the relaxed crystal in HSE06+D3. Its stresses are corrected for a coarse k-mesh by runs of r²SCAN+rVV10."], "structure": {"origin_choice": 2, "cell": {"a": 3.866, "c": 8.772}, "sites": [["Bi", "2c", 0.25, 0.25, 0.3582], ["Cu", "2a", 0.75, 0.25, 0], ["O", "2b", 0.75, 0.25, 0.5], ["Se", "2c", 0.25, 0.25, 0.8225]], "relaxed_in": "HSE06+D3", "starting_structure": "a calculated one from the Materials Project"}, "values": {"bulk_modulus_in_HSE06+D3_in_GPa": 100, "shear_modulus_in_HSE06+D3_in_GPa": 47, "Young's_modulus_in_HSE06+D3_in_GPa": 122}, "notes_on_the_results": {"notes": ["Elastic constants in GPa (atoms relaxed under strains of about 1%, x along a and y in the plane of a and b): C₁₁ = 176, C₁₂ = 80.4, C₁₃ = 71.6, C₃₃ = 118, C₄₄ = 49.2, C₆₆ = 58.7.", "A polycrystal, by Hill's mean: bulk modulus 99.6 GPa, shear modulus 46.9 GPa, Young's modulus 122 GPa, Poisson's ratio 0.30.", "Held at the hybrid's lattice and not its own, and with its atoms relaxed, r²SCAN+rVV10 gives a bulk modulus of 110 GPa and a shear modulus of 43.1 GPa."]}, "run_times": {"this_calculation": ["r²SCAN+rVV10 relaxation in a fixed cell for the elastic constants, 5 runs (8 atoms, 384 k-points): from 11 s (4 steps) to 26 s (5 steps) on 16 vCPUs (AMD EPYC), summing to 89 s.", "HSE06+D3 relaxation in a fixed cell for the elastic constants, 4 runs (8 atoms, 64 k-points): from 21 s to 48 s (both of those: 3 steps) on 16 vCPUs (Intel Xeon), summing to 2.4 min.", "r²SCAN+rVV10 single point for the elastic constants, 7 runs (8 atoms): from 8 s (64 k-points) to 19 s (384 k-points) on 4 vCPUs (AMD EPYC), summing to 85 s.", "r²SCAN+rVV10 single point for the elastic constants (8 atoms, 384 k-points): 8 s on 16 vCPUs (Intel Xeon).", "Together these used 69 vCPU-minutes."]}}